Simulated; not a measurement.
{"formula": "BaTcF6", "space_group": "R-3", "property": "relaxed structure and formation energy", "method": {"name": "r²SCAN", "program": "dft", "known_error": "On oxides and halides in our tests, it missed measured formation enthalpies by 0.07 eV per atom and volumes by 1% on average. Its competing phases and elements may have used any of our builds. Put on one zero, their energies agreed within 0.13 meV per atom in nine of ten, but about one magnetic run in fifty ended in another state."}, "notes": ["A learned potential took the relaxation's first steps, and DFT finished it. No distortion of lower symmetry was looked for, except any that an order of spins or orbitals brings, so the crystal may be unstable against one.", "The hull is built from a list of measured and predicted phases of these elements, in the same method. Most of those were relaxed by a learned potential and then loosely by DFT, which in a few left the potential's cell as it was.", "In our tests the cohesive energies of 22 transition metals missed by 0.4 eV per atom on average, and a compound carries its elements' errors in proportion.", "The density takes Tc's mass number as 98.", "The formation energy is relative to bcc Ba, hcp Tc and F₂ molecules.", "Technetium has no stable isotope, so this crystal is radioactive.", "r²SCAN can choose the wrong magnetic order, or give one to a crystal that really has none."], "caution": "Some of these results are doubtful; see the notes after them.", "values": {"formation_energy_eV_per_atom": -3.221, "energy_above_hull_meV_per_atom": 0, "cohesive_energy_eV_per_atom": 4.92, "band_gap_eV": 2.75, "gap_is_direct": false, "least_direct_gap_eV": 4.17, "density_g_per_cm3": 5.05, "volume_Å3_per_atom": 14.35, "magnetic_order": "ferromagnetic", "kind_of_order_is_decided_in_this_method": false, "net_moment_μB_per_formula_unit": 3.0, "dimensions_of_bonding": 3, "is_polar": false, "nearest_neighbours_Å": {"Tc–F": 1.94, "Ba–F": 2.8}, "neighbours": {"Ba": "12 F (6 at 2.80 and 6 at 2.89 Å) [BaF₁₂ cuboctahedron]", "Tc": "6 F at 1.94 Å [TcF₆ octahedron, angles 86 to 94°]", "F": "1 Tc at 1.94 Å and 2 Ba at 2.80 and 2.89 Å"}, "shortest_distances_of_other_pairs_Å": {"Ba–Tc": 3.65}, "lowest_mixture_of_other_formulas": [{"formula": "Ba2TcF8", "space_group": "C2/m", "share_of_atoms": 0.688, "formation_energy_eV_per_atom": -3.439, "structure_is_from": "Alexandria"}, {"formula": "TcF4", "space_group": "Fdd2", "share_of_atoms": 0.312, "formation_energy_eV_per_atom": -2.376, "structure_is_from": "our own calculations"}], "energy_above_that_mixture_meV_per_atom": -114}, "structure": {"cell": {"a": 7.385, "c": 7.293}, "sites": [["Ba", "3a", 0, 0, 0], ["Tc", "3b", 0, 0, 0.5], ["F", "18f", 0.0691, 0.2326, 0.6644]], "relaxed_in": "r²SCAN", "before_relaxation": {"source": "a guess, made by putting other elements into another crystal's structure, and relaxing or resizing it with learned potentials", "space_group": "R-3", "cell": {"a": 7.462, "c": 7.249}, "sites": [["Ba", "3a", 0, 0, 0], ["Tc", "3b", 0, 0, 0.5], ["F", "18f", 0.0915, 0.2357, 0.6626]]}}, "notes_on_the_results": {"notes": ["The lowest orders that were compared lie within 1 meV per magnetic atom of each other, so in this method the crystal would order only below about 10 K, if at all, unless other pairs of spins couple more strongly.", "Through its 12 F, Ba shares faces with 2 Tc, edges with 6 Ba, and corners with 6 Tc. Through its 6 F, Tc shares faces with 2 Ba, and corners with 6 Ba.", "Learned potentials relaxed some other structures of this formula and put them higher, and DFT didn't calculate them, so one may still be lower.", "The magnetic order is undecided, since the lowest states are too close to rank with confidence.", "The gap depends on the order: in r²SCAN and on the same k-points, another state, with opposed spins and no net moment, has a gap that is 0.06 eV wider.", "The band gap runs from the top of the valence bands at the zone-boundary point k = (0.5, 0, 0.5) in the majority spin to the bottom of the conduction bands at the zone-boundary point k = (0.5, 0.5, 0) in the other. The least direct gap within one spin lies at the zone-boundary point k = (0.5, 0.5, 0). Here k is in the reciprocal axes of the conventional cell.", "Without a U, the gap in r²SCAN of a compound with moments on an open d shell can be several times too narrow."]}, "run_times": {"relaxation_and_ground_state": ["The learned potential PET-MAD, first guess at the structure, which DFT may not use (8 atoms): 11 s on 4 vCPUs (Intel Xeon).", "r²SCAN single point, 10 runs: from 3 s (8 atoms, 54 k-points, light settings) to 24 s (16 atoms, 32 k-points, spin-polarised, light settings) on 4 vCPUs, summing to 1.9 min.", "r²SCAN single point, 2 runs (spin-polarised): 14 s (32 atoms, 108 k-points) and 56 s (16 atoms, 216 k-points) on 16 vCPUs.", "r²SCAN relaxation (8 atoms, 100 k-points, spin-polarised, 5 steps): 14 s on 4 vCPUs (Intel Xeon).", "r²SCAN single point with band energies, 2 runs (8 atoms, 432 k-points, spin-polarised): 8 s (bands at 44 k-points) and 10 s (bands at 108 k-points) on 16 vCPUs (AMD EPYC).", "Together these used 33 vCPU-minutes."]}}